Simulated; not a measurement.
{"formula": "Zn2MoO4(SeO3)", "space_group": "P2_1", "property": "relaxed structure and ground state", "method": {"name": "revPBE+D3", "program": "dft", "in_general": "The crystal is relaxed with density functional theory in a plane-wave PAW code, using revPBE+D3, with spin. That is revPBE, a GGA functional, with the D3(BJ) correction for dispersion forces. DFT starts from a learned potential's guess (PET-MAD or PET-OMat) where that lies near the starting structure, and from the starting structure too where the guess goes far. A few collinear magnetic orders are tried wherever a moment survives, and the relaxation keeps the starting symmetry unless such an order lowers it. All this is at 0 K, for perfectly ordered crystals, without zero-point energy, spin–orbit coupling or a Hubbard U."}, "caution": "Some of these results are doubtful; see the notes after them.", "values": {"volume_Å3_per_atom": 14.04, "density_g_per_cm3": 4.49, "formation_energy_eV_per_atom": -1.386, "band_gap_eV": 3.69, "least_direct_gap_eV": 3.69, "magnetic_order": "none"}, "structure": {"cell": {"a": 5.173, "b": 8.318, "c": 7.267, "beta": 98.92}, "sites": [["Zn", "2a", 0.0297, 0, 0.2727], ["Zn", "2a", 0.442, 0.181, 0.9844], ["Mo", "2a", 0.4285, 0.6654, 0.4843], ["Se", "2a", 0.0379, 0.8827, 0.8817], ["O", "2a", 0.1682, 0.3478, 0.9531], ["O", "2a", 0.2033, 0.7012, 0.8747], ["O", "2a", 0.2308, 0.5088, 0.5524], ["O", "2a", 0.2437, 0.8438, 0.452], ["O", "2a", 0.2635, 0.9785, 0.0485], ["O", "2a", 0.2908, 0.1916, 0.3392], ["O", "2a", 0.4768, 0.1092, 0.7316]], "relaxed_in": "revPBE+D3", "starting_structure": "a measured one from the Crystallography Open Database", "before_relaxation": {"space_group": "P2_1", "cell": {"a": 5.181, "b": 8.324, "c": 7.154, "beta": 98.41}, "sites": [["Zn", "2a", 0.0326, 0, 0.2727], ["Zn", "2a", 0.4387, 0.1808, 0.9939], ["Mo", "2a", 0.4259, 0.6681, 0.4849], ["Se", "2a", 0.0429, 0.8792, 0.8822], ["O", "2a", 0.1622, 0.3446, 0.9532], ["O", "2a", 0.2018, 0.6987, 0.8757], ["O", "2a", 0.2207, 0.5145, 0.5447], ["O", "2a", 0.2507, 0.8475, 0.4551], ["O", "2a", 0.2667, 0.9731, 0.0444], ["O", "2a", 0.304, 0.1872, 0.3297], ["O", "2a", 0.4735, 0.1173, 0.7305]]}}, "measured": ["Measured at 293 K: a = 5.181 Å, b = 8.324 Å, c = 7.154 Å and β = 98.41° (Nguyen et al., Inorganic Chemistry, 2011; COD 4325286). The relaxed volume is 1.2% larger. In the measured cell, the relaxed fractional coordinates put every atom within 0.11 Å of its measured place."], "notes_on_the_results": {"notes": ["Relaxed Zn₂MoO₄(SeO₃): space group P2_1, 22 atoms in the primitive cell, 14.04 Å³ per atom, 4.49 g/cm³", "Neighbours: Zn1 has 6 O at 1.99 to 2.24 Å [ZnO₆ octahedron, uneven bonds, angles 69 to 107°]. Zn2 has 4 O (1 at 1.96, 2 at 1.97 and 1 at 2.01 Å) [ZnO₄, with angles of 94 to 127°]. Mo has 4 O at 1.76 to 1.80 Å [MoO₄ tetrahedron]. Se has 3 O (2 at 1.74 and 1 at 1.75 Å) [SeO₃ trigonal pyramid]. O1 and O5 have 1 Se at 1.74 to 1.75 Å and 2 Zn at 1.97 to 2.20 Å. O2 has 1 Se at 1.74 Å and 2 Zn at 1.96 and 2.24 Å. O3, O4, O6 and O7 have 1 Mo at 1.76 to 1.80 Å and 1 Zn at 1.97 to 2.10 Å (Mo–O–Zn 120 to 148°). The shortest Zn–Mo distance is 3.37 Å and Zn–Zn 3.55 Å.", "Formation energy: −1.386 eV per atom, from hcp Zn (space group P6_3/mmc), bcc Mo (space group Im-3m), trigonal Se (space group P3_121) and O₂ molecules.", "D3's coefficients for Mo aren't steady in this crystal. As its lengths go from 85% to 102%, their change moves D3's energy by 48 meV per atom, by the program s-dftd3. In our tests of HSE06+D3, crystals in which it moved by over 8 meV per atom typically came out 2% larger in volume than in r²SCAN+rVV10, and others 3% smaller. So this cell and its energy may be false.", "Magnetism: no moments survive from a start with parallel spins.", "Band gap (revPBE+D3): 3.69 eV, direct, at Γ. The valence bands are as high at a point near k = (0.07, 0.06, 0.14), to within 0.01 eV. Here k is in the reciprocal axes of the conventional cell."], "on_the_method": {"caveats": ["D3's coefficients for Mo aren't steady in this crystal. As its lengths go from 85% to 102%, their change moves D3's energy by 48 meV per atom, by the program s-dftd3. In our tests of HSE06+D3, crystals in which it moved by over 8 meV per atom typically came out 2% larger in volume than in r²SCAN+rVV10, and others 3% smaller. So this cell and its energy may be false.", "D3's coefficients change steeply with this crystal's size, which may have given it a false cell, energy, modulus or magnetic order."]}}, "run_times": {"this_calculation": ["The learned potential PET-MAD, first guess at the structure, which DFT may not use (22 atoms): 18 s on 4 vCPUs (AMD EPYC).", "revPBE+D3 single point, 2 runs (22 atoms): 20 s (36 k-points, spin-polarised) and 29 s (126 k-points) on 4 vCPUs (AMD EPYC).", "revPBE+D3 relaxation (22 atoms, 36 k-points, 6 steps): 8 s on 16 vCPUs (AMD EPYC).", "revPBE+D3 single point with band energies (22 atoms, 36 k-points, bands at 94 k-points): 14 s on 16 vCPUs (AMD EPYC).", "revPBE+D3 single point with band energies (22 atoms, 36 k-points, bands at 16 k-points): 21 s on 4 vCPUs (AMD EPYC).", "s-dftd3, D3 dispersion energies at several volumes (22 atoms): 1 s on 4 vCPUs (AMD EPYC).", "Together these used 12 vCPU-minutes."]}}